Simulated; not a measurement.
{"formula": "AgZnPS4", "space_group": "Pna2_1", "property": "spin–orbit splittings at the band edges", "method": {"name": "r²SCAN with spin–orbit coupling", "program": "dft", "known_error": "In our tests on 11 semiconductors with no atom heavier than tellurium, r²SCAN's split-off energies were typically 5% under the measured ones (in Carrier and Wei, arXiv:cond-mat/0403409), while its gaps are usually too narrow, and its spin splittings have had only one test against measurement (Sakano et al., arXiv:1205.3005)."}, "notes": ["The bands, and so the gap, were made self-consistent with spin–orbit coupling, with no atom moved.", "Coordinates of k are in the reciprocal axes of the conventional cell.", "The remaining notes are on the crystal's structure and ground state.", "r²SCAN puts Cu's and Ag's filled d levels too high, so such a compound's gap is typically 0.6 to 1.1 eV too narrow, and can close."], "structure": {"cell": {"a": 12.589, "b": 7.609, "c": 6.117}, "sites": [["Ag", "4a", 0.0731, 0.2195, 0], ["Zn", "4a", 0.1589, 0.4846, 0.4966], ["P", "4a", 0.0952, 0.7314, 0.9945], ["S", "4a", 0.0624, 0.2326, 0.4133], ["S", "4a", 0.113, 0.7482, 0.3295], ["S", "4a", 0.168, 0.9465, 0.8549], ["S", "4a", 0.1696, 0.5099, 0.881]], "relaxed_in": "r²SCAN", "starting_structure": "a measured one from the Crystallography Open Database"}, "values": {"r²SCAN_gap_without_the_coupling_eV": 2.64, "r²SCAN_gap_with_the_coupling_eV": 2.63, "valence_top_at": "Γ", "conduction_bottom_at": "near k = (0, 0, 0.25)", "valence_spin_splitting_meV": 0, "valence_spin_splitting_coefficient_α_eV_Å": 0.07, "conduction_spin_splitting_meV": 0}, "measured": ["Measured: band gap 2.76 eV (powder, optical gap).", "Measured: optical gap 2.76 eV (at an unstated temperature)."], "ground_state": {"method": "r²SCAN", "program": "dft", "energy_above_hull_meV_per_atom": 0, "magnetic_order": "none"}, "notes_on_the_results": {"notes": ["Without the coupling, neither edge is a threefold level that lies clear of the other bands, so no split-off energy is given.", "Spins at the valence edge: the band's two branches lie within 1 meV of each other. Near Γ they part by 2αk, with a linear coefficient α of 0.07 eV Å along [0 1 0] and next to nothing across it. The spins keep mostly to one axis, along [1 0 0]. Their component along it makes up 94% of their squared length, with each direction of k weighted by its splitting squared. By the same measure, Rashba's pattern makes up 27%.", "Spins at the conduction edge: the band's two branches lie within 1 meV of each other. The edge is a valley away from the k-points at which time reversal makes them meet, so it has no linear coefficient."]}, "run_times": {"this_property": ["r²SCAN+SOC single point with band energies (28 atoms, 18 k-points, with a search for the band edges over many further k-points): 1.9 min on 16 vCPUs (AMD EPYC)."]}}